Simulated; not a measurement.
{"formula": "Fe2MnAl", "space_group": "P4mm", "property": "relaxed structure and formation energy", "method": {"name": "r²SCAN", "program": "dft", "known_error": "On magnetic metals in our tests, it missed measured formation enthalpies by 0.08 eV per atom and volumes by 2% on average. Its competing phases and elements may have used any of our builds. Put on one zero, their energies agreed within 0.13 meV per atom in nine of ten, but about one magnetic run in fifty ended in another state."}, "notes": ["A learned potential took the relaxation's first steps, and DFT finished it. No distortion of lower symmetry was looked for, except any that an order of spins or orbitals brings, so the crystal may be unstable against one.", "The hull is built from a list of measured and predicted phases of these elements, in the same method. Most of those were relaxed by a learned potential and then loosely by DFT, which in a few left the potential's cell as it was.", "In our tests the cohesive energies of 22 transition metals missed by 0.4 eV per atom on average, and a compound carries its elements' errors in proportion.", "The states at the Fermi level are averaged over about 0.1 eV.", "A label such as Fe1 counts that element's sites, in the structure's order.", "r²SCAN puts the magnetic metals Cr, Fe and Co too low in energy beside many of their compounds, so one that has been made can seem unstable, most of all where that element is among its competing phases. In our tests, the formation energies of CoSb, Co₂P, Zr₂Co, HfCo₂, FeGe, FeSi and Cr₃Si lay about 0.1 to 0.2 eV per atom above measured ones, but those of Pt's alloys with Cr or Fe (CrPt₃, FePt, FePt₃ and Fe₃Pt) lay about as far below.", "r²SCAN can give a metal moments that are too large, or that the real one lacks, and can choose the wrong order."], "values": {"formation_energy_eV_per_atom": -0.136, "energy_above_hull_meV_per_atom": 51, "cohesive_energy_eV_per_atom": 4.17, "band_gap_eV": 0.0, "states_at_fermi_level_per_eV_per_atom": 0.67, "unenhanced_sommerfeld_coefficient_mJ_per_K2_per_mol_of_atoms": 1.58, "density_g_per_cm3": 6.3, "volume_Å3_per_atom": 12.76, "magnetic_order": "ferromagnetic", "kind_of_order_is_decided_in_this_method": true, "net_moment_μB_per_formula_unit": 8.28, "dimensions_of_bonding": 3, "is_polar": true, "nearest_neighbours_Å": {"Fe–Fe": 2.46, "Fe–Al": 2.56, "Fe–Mn": 2.56}, "neighbours": {"Fe1": "4 Fe at 2.46 Å, 4 Al at 2.56 Å and 2 Mn at 2.70 and 3.00 Å [4 more Fe at 2.99 Å]", "Fe2": "4 Fe at 2.46 Å, 4 Mn at 2.56 Å and 2 Al at 2.69 and 3.01 Å [4 more Fe at 2.99 Å]", "Mn": "6 Fe (4 at 2.56, 1 at 2.70 and 1 at 3.00 Å), 4 Al at 2.63 Å and 4 Mn at 2.99 Å", "Al": "6 Fe (4 at 2.56, 1 at 2.69 and 1 at 3.01 Å), 4 Mn at 2.63 Å and 4 Al at 2.99 Å"}, "lowest_mixture_of_other_formulas": [{"formula": "Fe3Al", "space_group": "R-3m", "share_of_atoms": 0.667, "formation_energy_eV_per_atom": -0.188, "structure_is_from": "our own calculations"}, {"formula": "Mn3Al", "space_group": "I4/mmm", "share_of_atoms": 0.333, "formation_energy_eV_per_atom": -0.186, "structure_is_from": "our own calculations"}], "energy_above_that_mixture_meV_per_atom": 51}, "measured": ["Measured on MnAlFe2 (Fm-3m): saturation moment per atom 0.395 μB (magnetization).", "Measured on Fe2MnAl (L2_1, Fm-3m): saturation moment per atom 0.395 μB."], "structure": {"cell": {"a": 2.992, "c": 5.7}, "sites": [["Fe", "1a", 0, 0, 0], ["Fe", "1b", 0.5, 0.5, 0.2207], ["Mn", "1a", 0, 0, 0.4742], ["Al", "1b", 0.5, 0.5, 0.7486]], "relaxed_in": "r²SCAN", "before_relaxation": {"source": "a calculated one from the Alexandria database", "space_group": "P4mm", "cell": {"a": 2.852, "c": 5.783}, "sites": [["Fe", "1a", 0, 0, 0], ["Fe", "1b", 0.5, 0.5, 0.2335], ["Mn", "1a", 0, 0, 0.4743], ["Al", "1b", 0.5, 0.5, 0.7464]]}}, "notes_on_the_results": {"notes": ["The formation energy is relative to ferromagnetic bcc Fe, antiferromagnetic δ-Mn (lower in r²SCAN than its usual form) and fcc Al.", "Another structure of this formula, one from the Materials Project in space group F-43m, lies 37 meV per atom below the crystal. That structure has a formation energy of −0.173 eV per atom and 12.6 Å³ per atom, and is listed with 4 atoms in its primitive cell. On its own mesh of k-points, that structure's gap is zero in r²SCAN.", "Another structure of this formula, one from the Materials Project in space group I4/mmm, lies 35 meV per atom above the crystal."]}, "run_times": {"relaxation_and_ground_state": ["The learned potential PET-OMat, first guess at the structure, which DFT may not use (4 atoms): 10 s on 4 vCPUs (AMD EPYC).", "r²SCAN single point, 17 runs (spin-polarised): from 10 s (4 atoms, 192 k-points) to 37 s (4 atoms, 576 k-points, light settings) on 4 vCPUs (Intel Xeon), summing to 5.7 min.", "r²SCAN single point (8 atoms, 1,936 k-points, spin-polarised): 26 s on 16 vCPUs (Intel Xeon).", "r²SCAN relaxation (4 atoms, 810 k-points, spin-polarised, 6 steps): 34 s on 4 vCPUs (Intel Xeon).", "r²SCAN relaxation, 3 runs (spin-polarised): from 12 s (8 atoms, 392 k-points, 6 steps) to 36 s (4 atoms, 3,872 k-points, 5 steps) on 16 vCPUs (Intel Xeon), summing to 80 s.", "r²SCAN single point with band energies (4 atoms, 3,872 k-points, bands at 364 k-points, spin-polarised): 24 s on 16 vCPUs (Intel Xeon).", "Together these used 60 vCPU-minutes."]}}